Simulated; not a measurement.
{"formula": "Co2VS3", "space_group": "P2_1/m", "property": "orbital make-up of the electronic states", "method": {"name": "r²SCAN+rVV10, with Löwdin's projections of the states", "program": "our DFT code", "known_error": "In our tests on 61 crystals, our DFT code and VASP agreed within 0.05 eV on a centre and 1 point on a share nine times in ten, but another choice of orbitals often changes a share by 10 to 60% of itself, and typically moves a centre by 0.1 eV, or by 0.3 for an early metal's d and 0.7 for a metal's p."}, "notes": ["Our DFT code projects the states on free atoms' orbitals, made orthogonal by Löwdin's method, and our own script averages over energy, so counts and shares are approximate.", "A shell's centre is the mean energy of the middle 80% of its filled states, over all its element's atoms, and its marks are the means around their 10% and 90% points. Its count includes its share of the bonds, so a formally empty shell has one too.", "Energies are from the valence-band top, and states are counted down to −12 eV, or −17 for V 3d and S 3p. A shell may have gaps between its marks, so its centre is a mean and needn't be a level. Weight in a distant band can pull a mark far out, and the centre too.", "The shares of the highest filled and the lowest empty state are means over any states that are degenerate with them. Those within 0.3 eV can differ, since a flatter band nearby can outweigh that state.", "The rest of the states lies in shells that aren't named, such as most elements' outer s, or in no orbital, as between the atoms. Most metals' empty p shells aren't projected on, so their neighbours' counts and shares take in part of that weight.", "The remaining notes are on the crystal's structure and ground state.", "r²SCAN's large moments can open a gap in a chalcogenide or pnictide of Fe, Co or Ni that is really a metal, as FeSe is, though a real gap may also be over twice as wide.", "r²SCAN+rVV10 can choose the wrong magnetic order, or give one to a crystal that really has none.", "r²SCAN puts the magnetic metals Cr, Fe and Co too low in energy beside many of their compounds, so this crystal's energy above the hull may be too high."], "caution": "The crystal's structure or ground state is in some doubt; see the notes after the results.", "structure": {"cell": {"a": 6.545, "b": 3.435, "c": 9.134, "beta": 98.65}, "sites": [["Co", "2e", 0.0592, 0.25, 0.426], ["Co", "2e", 0.6285, 0.25, 0.0797], ["V", "2e", 0.2189, 0.25, 0.705], ["S", "2e", 0.5462, 0.25, 0.8327], ["S", "2e", 0.7261, 0.25, 0.4829], ["S", "2e", 0.9571, 0.25, 0.1797]], "relaxed_in": "r²SCAN+rVV10", "starting_structure": "a guess, made by putting other elements into a known structure and scaling its cell"}, "values": {"filled_shells": {"Co 3d": {"electrons_per_atom": 7.7, "centre_eV": -2.55, "lower_mark_eV": -5.0, "upper_mark_eV": -0.6}, "V 3d": {"electrons_per_atom": 3.9, "centre_eV": -2.34, "lower_mark_eV": -6.2, "upper_mark_eV": -0.4}, "S 3p": {"electrons_per_atom": 4.6, "centre_eV": -4.13, "lower_mark_eV": -6.1, "upper_mark_eV": -1.3}}, "shares_within_0.3_eV_of_the_valence_band_top_percent": {"Co 3d": 54, "V 3d": 26, "S 3p": 16, "the rest": 3}, "shares_within_0.3_eV_of_the_conduction_band_bottom_percent": {"Co 3d": 63, "V 3d": 25, "S 3p": 9, "the rest": 3}, "shares_of_the_highest_filled_state_percent": {"S 3p": 58, "Co 3d": 34, "V 3d": 8, "the rest": 1}, "shares_of_the_lowest_empty_state_percent": {"Co 3d": 67, "V 3d": 19, "S 3p": 13, "the rest": 1}}, "ground_state": {"method": "r²SCAN+rVV10", "program": "our DFT code", "energy_above_hull_meV_per_atom": 139, "magnetic_order": "antiferromagnetic"}, "notes_on_the_results": {"notes": ["The remaining notes are on the crystal's structure and ground state.", "Against the structure on which the magnetic orders were first compared, the lowest one's relaxation strains the crystal by up to 1.5% and shifts atoms by up to 0.08 Å."]}, "run_times": {"this_property": ["Our DFT code, r²SCAN+rVV10 single point with density of states (24 atoms, 108 k-points, 480-point k-mesh for the density of states, spin-polarised): 2.5 min on 16 vCPUs (AMD EPYC)."]}}